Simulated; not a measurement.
{"series": "Mg adatoms on Ge(100), with different endings", "what_changes": "the surface's ending", "about": "These values are gathered from the members' own records, and the series may have further members that aren't given here. A pair of members is compared in the methods that have both. The methods disagree on it if two put it in opposite orders, each by more than any stated margin, and it's otherwise too close to tell if one is within that margin. Signs are counted likewise. A percentage is null where the mean size is within the margin. Agreement between methods doesn't show that they're right.", "quantities": [{"quantity": "barrier for hopping, in any other direction, in eV", "methods_and_checks": ["Plane-wave PAW in the DFT code. Sites and paths were searched on a learned potential that was corrected to each member's first method, and were converged in every semilocal one, while any hybrid's values are single points. A barrier for hopping is the highest saddle on the lowest route that was found from the adatom's lowest site to a copy of it, less that site's energy. On flat faces, mostly of metals, r²SCAN+rVV10's barriers have a median error of 26% against 87 measurements, which misses our mark of 20%. Only 9 of them weren't on metals."], "members": [{"member": "Ge(100)-(2×1), with one H on each dimer atom", "note": "Its own record lists a doubt, and the adatom is only metastable on the surface. The search's lowest site opens no bond of the surface's caps. A separate start, with the atom inside one of the surface's bonds to H, ended with one Ge–H bond open, 0.52 eV lower in r²SCAN+rVV10. So any barriers are those of a metastable adatom, and the barrier to that reaction wasn't calculated. Any adsorption energy in this series is that of the opened structure.", "r²SCAN+rVV10": 0.231, "rev-vdW-DF2": 0.19, "PBEsol": 0.381, "HSE06": 0.117}, {"member": "bare Ge(100), with buckled dimers (p(2×2))", "note": "Its own record lists a doubt.", "r²SCAN+rVV10": 0.38, "rev-vdW-DF2": 0.435, "HSE06": 0.424}], "agreement": {"margin": 0.02, "all methods": {"on_each_member's_sign": {"agree": 2, "disagree": 0}, "on_each_pair's_order": {"agree": 1, "disagree": 0}}, "rev-vdW-DF2 against r²SCAN+rVV10": {"on_each_member's_sign": {"agree": 2, "disagree": 0}, "on_each_pair's_order": {"agree": 1, "disagree": 0}, "mean_difference": 0.007, "mean_absolute_difference_as_percent_of_the_mean_size": 15.7, "mean_absolute_difference_in_changes_between_members_as_percent_of_their_mean_size": 64.4}, "HSE06 against r²SCAN+rVV10": {"on_each_member's_sign": {"agree": 2, "disagree": 0}, "on_each_pair's_order": {"agree": 1, "disagree": 0}, "mean_difference": -0.035, "mean_absolute_difference_as_percent_of_the_mean_size": 25.9, "mean_absolute_difference_in_changes_between_members_as_percent_of_their_mean_size": 106.0}}}, {"quantity": "adsorption energy, in eV", "methods_and_checks": ["Plane-wave PAW in the DFT code. Sites and paths were searched on a learned potential that was corrected to each member's first method, and were converged in every semilocal one, while any hybrid's values are single points. An adsorption energy is from the clean slab and the free atom, and is negative where the atom binds. Against 26 measured adsorption energies of metal atoms, nearly all on metals, r²SCAN+rVV10's median error is 26% (0.53 eV; always guessing the measured median gives 15%), and it binds too strongly in 21. That misses our mark of 10%."], "members": [{"member": "Ge(100)-(2×1), with one H on each dimer atom", "note": "Its own record lists a doubt, and the adatom is only metastable on the surface. The search's lowest site opens no bond of the surface's caps. A separate start, with the atom inside one of the surface's bonds to H, ended with one Ge–H bond open, 0.52 eV lower in r²SCAN+rVV10. So any barriers are those of a metastable adatom, and the barrier to that reaction wasn't calculated. Any adsorption energy in this series is that of the opened structure.", "r²SCAN+rVV10": -0.87, "rev-vdW-DF2": -0.7, "PBEsol": -0.686}, {"member": "bare Ge(100), with buckled dimers (p(2×2))", "note": "Its own record lists a doubt.", "r²SCAN+rVV10": -1.928, "rev-vdW-DF2": -1.51, "PBEsol": -1.786, "HSE06+D3(BJ)": -1.763}], "agreement": {"margin": 0.02, "all methods": {"on_each_member's_sign": {"agree": 2, "disagree": 0}, "on_each_pair's_order": {"agree": 1, "disagree": 0}}, "rev-vdW-DF2 against r²SCAN+rVV10": {"on_each_member's_sign": {"agree": 2, "disagree": 0}, "on_each_pair's_order": {"agree": 1, "disagree": 0}, "mean_difference": 0.294, "mean_absolute_difference_as_percent_of_the_mean_size": 21.0, "mean_absolute_difference_in_changes_between_members_as_percent_of_their_mean_size": 23.4}, "PBEsol against r²SCAN+rVV10": {"on_each_member's_sign": {"agree": 2, "disagree": 0}, "on_each_pair's_order": {"agree": 1, "disagree": 0}, "mean_difference": 0.163, "mean_absolute_difference_as_percent_of_the_mean_size": 11.7, "mean_absolute_difference_in_changes_between_members_as_percent_of_their_mean_size": 4.0}}}]}